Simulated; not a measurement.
{"formula": "Sr3PuO6", "space_group": "R-3", "property": "refractive index and optical absorption", "method": {"name": "r²SCAN by independent particles, moved to HSE06's gap, without excitons, local fields, phonons or spin–orbit coupling", "program": "dft", "known_error": "We have no test on magnets, and in our tests on 54 other crystals with direct gaps over 1.2 eV, it missed the refractive index measured below the gap by 3% on average."}, "notes": ["Spin–orbit coupling, which is left out, splits a partly filled f shell, and may change the gap and this spectrum markedly.", "The onsets share the error of HSE06's gap. We have no test on such magnets, and in our tests on four magnetic dioxides of actinides HSE06 missed the measured gap by 0.3 eV on average.", "Coordinates of k are in the reciprocal axes of the conventional cell.", "The remaining notes are on the crystal's structure and ground state.", "A partly filled 5f shell has several states in r²SCAN, and a calculation can end in one that is up to 0.1 eV per atom above the lowest, with another gap and another ranking of the magnetic orders.", "r²SCAN puts the filled 5f levels of plutonium too high and the empty ones too low, so the real gap may be much wider than r²SCAN's, as it was by 1.5 to 2 eV in our tests of three dioxides.", "r²SCAN can choose the wrong magnetic order, or give one to a crystal that really has none."], "caution": "Some of these results are doubtful; see the notes after them.", "values": {"refractive_index_at_long_wavelengths": 1.9, "electronic_permittivity": 3.61, "refractive_index_at_589_nm": 1.95, "refractive_index_at_589_nm_by_polarisation": {"across c": 1.96, "along c": 1.92}, "birefringence_at_long_wavelengths": 0.036, "birefringence_at_589_nm": 0.044, "abbe_number": 23, "onset_of_direct_absorption_at_1_per_μm_eV": 2.91, "onset_above_band_gap_eV": 0.11, "onset_of_direct_absorption_at_10_per_μm_eV": 4.28, "direct_absorption_at_589_nm_per_μm": 0, "efficiency_of_an_ideal_solar_cell_0.5_μm_thick_by_direct_absorption_percent": 2.9}, "structure": {"cell": {"a": 10.051, "c": 11.853}, "sites": [["Sr", "18f", 0.0379, 0.2678, 0.2101], ["Pu", "3a", 0, 0, 0], ["Pu", "3b", 0, 0, 0.5], ["O", "18f", 0.0255, 0.1742, 0.8929], ["O", "18f", 0.0283, 0.1891, 0.4082]], "relaxed_in": "r²SCAN", "starting_structure": "a calculated one from the Alexandria database"}, "ground_state": {"method": "r²SCAN", "program": "dft", "energy_above_hull_meV_per_atom": 0, "magnetic_order": "ferromagnetic", "kind_of_order_is_decided_in_this_method": false}, "notes_on_the_results": {"notes": ["Every transition is moved up by 1.83 eV, which makes the least direct gap 2.80 eV, as in HSE06. That is also its band gap.", "The transition across r²SCAN's least direct gap, at the zone-boundary point k = (0.5, 0, 0.5), is forbidden or nearly so: its Kane energy 2|p|²/m is under 0.01 eV. No transition at that point up to 3.0 eV higher has a mean Kane energy of 1 eV.", "The polarisations' onsets lie close together: their spread, from where one reaches 1 per μm to where all do, is 0.04 eV.", "Up to 10 eV, the mean ε₂, smoothed by 0.1 eV, has peaks of 1.9 at 4.4 eV, 2.0 at 5.2 eV, 4.5 at 7.6 eV and 3.4 at 8.8 eV.", "Sunlight (AM1.5G) offers 3.1 mA/cm² above the band gap of 2.80 eV, of which a film 500 nm thick on a mirror, with no reflection at its front, absorbs 1.3. With only the radiative loss of a perfect absorber with that gap, a film's efficiency would be 2.9%. That is as uncertain as the absorption near the edge.", "The shift exceeds the gap that it corrects, so the strength of the absorption near the edge is uncertain. Where that absorption is strong, the index is uncertain too, even at long wavelengths. In a magnet one shift for all transitions is crude, and those within an ion's own shell, which colour many such crystals, are missing. Its magnetic order, with its orbitals, has less symmetry than the given structure, and so adds to any difference between polarisations. Domains, or warmth, would average that part out. With Pu, spin–orbit coupling could lower the edge by anything from almost nothing to about 1.2 eV, and no value from this spectrum is corrected for that. If p, d or f levels of Pu form a band edge, spin–orbit coupling mixes them, which can brighten a weak or forbidden transition, though not one that parity forbids. r²SCAN misplaces the f levels of Pu, so the transitions from or to them are unreliable.", "The order of its spins splits polarisations that the given structure makes alike, so the spread of the onsets is unsure, and the birefringence may owe something to that order.", "The remaining notes are on the crystal's structure and ground state.", "The ground state's moments on plutonium are the spins alone, without the orbital moments that spin–orbit coupling brings. The real moments on plutonium, and their order, may be quite different, or they may vanish.", "The magnetic order is undecided, since the lowest states are too close to rank with confidence.", "A distortion to a lower symmetry shifts atoms by up to 0.01 Å, which is averaged out in the structure that is given."]}, "run_times": {"this_property": ["HSE06 single point with band energies, 2 runs (20 atoms, 3×3×3 k-mesh, bands at 8 k-points, spin-polarised): 17 to 21 min each on 16 vCPUs (AMD EPYC).", "PBEsol+U single point, 2 runs (20 atoms, 8 k-points, spin-polarised): 21 s to 2.5 min each on 4 vCPUs (Intel Xeon).", "PBEsol+U search for the lowest filling of the orbitals (20 atoms, 8 k-points, spin-polarised, light settings): 3.1 min on 4 vCPUs (AMD EPYC).", "r²SCAN single point with independent-particle optics (20 atoms, 126 k-points, 124 empty bands, k·p interpolation between the k-points, spin-polarised): 7.9 min on 16 vCPUs (AMD EPYC).", "r²SCAN single point with independent-particle optics (20 atoms, 126 k-points, 1 k-point for the optics, 82 empty bands, spin-polarised): 7.7 min on 4 vCPUs (AMD EPYC).", "Together these used 13 vCPU-hours."]}}